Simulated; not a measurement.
{"formula": "BaCu3Te3", "space_group": "P6_3/m", "property": "relaxed structure and formation energy", "method": {"name": "r²SCAN+rVV10", "program": "dft", "known_error": "On compounds with a large volume per atom in our tests, it missed measured formation enthalpies by 0.06 eV per atom and volumes by 1.7% on average. Its competing phases and elements may have used any of our builds. Put on one zero, their energies agreed within 0.13 meV per atom in nine of ten, but about one magnetic run in fifty ended in another state."}, "notes": ["A learned potential took the relaxation's first steps, and DFT finished it. No distortion of lower symmetry was looked for, except any that an order of spins or orbitals brings, so the crystal may be unstable against one.", "The values with spin–orbit coupling rest on a further run, with no atom moved. All the others leave it out.", "The hull is built from a list of measured and predicted phases of these elements, in the same method. Most of those were relaxed by a learned potential and then loosely by DFT, which in a few left the potential's cell as it was.", "In our tests the cohesive energies of 22 transition metals missed by 0.4 eV per atom on average, and a compound carries its elements' errors in proportion.", "The states at the Fermi level are averaged over about 0.1 eV.", "The formation energy is relative to bcc Ba, fcc Cu and trigonal Te.", "Our list of phases has no other structure of this formula, so none was compared."], "structure": {"cell": {"a": 9.962, "c": 4.497}, "sites": [["Ba", "2c", "1/3", "2/3", 0.25], ["Cu", "6h", 0.4191, 0.0558, 0.25], ["Te", "6h", 0.3834, 0.2986, 0.25]], "relaxed_in": "r²SCAN+rVV10", "before_relaxation": {"source": "a calculated one from the Alexandria database", "space_group": "P6_3/m", "cell": {"a": 10.119, "c": 4.543}, "sites": [["Ba", "2c", "1/3", "2/3", 0.25], ["Cu", "6h", 0.4195, 0.0572, 0.25], ["Te", "6h", 0.3848, 0.2999, 0.25]]}}, "values": {"formation_energy_eV_per_atom": -0.584, "energy_above_hull_meV_per_atom": 72, "cohesive_energy_eV_per_atom": 3.75, "band_gap_eV": 0.0, "states_at_fermi_level_per_eV_per_atom": 0.5, "unenhanced_sommerfeld_coefficient_mJ_per_K2_per_mol_of_atoms": 1.19, "density_g_per_cm3": 6.11, "volume_Å3_per_atom": 27.61, "magnetic_order": "none", "formation_energy_with_spin_orbit_eV_per_atom": -0.582, "band_gap_with_spin_orbit_eV": 0.0, "states_at_fermi_level_with_spin_orbit_per_eV_per_atom": 0.48, "dimensions_of_bonding": 3, "is_polar": false, "nearest_neighbours_Å": {"Cu–Te": 2.6, "Ba–Cu": 3.46}, "neighbours": {"Ba": "9 Cu (6 at 3.46 and 3 at 3.53 Å) and 9 Te (6 at 3.49 and 3 at 3.94 Å)", "Cu": "4 Te (2 at 2.60, 1 at 2.62 and 1 at 2.68 Å), 2 Cu at 3.27 Å and 3 Ba (2 at 3.46 and 1 at 3.53 Å) [CuTe₄ tetrahedron, angles 104 to 121°]", "Te": "4 Cu (2 at 2.60, 1 at 2.62 and 1 at 2.68 Å) and 3 Ba (2 at 3.49 and 1 at 3.94 Å)"}, "lowest_mixture_of_other_formulas": [{"formula": "Cu7Te4", "space_group": "P-3m1", "share_of_atoms": 0.393, "formation_energy_eV_per_atom": -0.071, "structure_is_from": "OQMD"}, {"formula": "Cu5Te4", "space_group": "Pmm2", "share_of_atoms": 0.321, "formation_energy_eV_per_atom": -0.076, "structure_is_from": "our own calculations"}, {"formula": "BaTe", "space_group": "Fm-3m", "share_of_atoms": 0.286, "formation_energy_eV_per_atom": -2.114, "structure_is_from": "the Materials Project"}], "energy_above_that_mixture_meV_per_atom": 72}, "notes_on_the_results": {"notes": ["Through its 9 Te, Ba shares faces with 2 Ba and 9 Cu, edges with 6 Ba, and corners with 9 Cu. Through its 4 Te, Cu shares faces with 3 Ba, edges with 2 Cu, and corners with 3 Ba and 8 Cu (Cu–Te–Cu 119 to 120°).", "The relaxed crystal is itself among the listed phases, one from Alexandria.", "No lower state came from starting with parallel spins."]}, "run_times": {"relaxation_and_ground_state": ["The learned potential PET-MAD, first guess at the structure, which DFT may not use (14 atoms): 20 s on 4 vCPUs (AMD EPYC).", "r²SCAN+rVV10 single point, 3 runs (14 atoms, spin-polarised): from 8 s (45 k-points) to 14 s (128 k-points, light settings) on 16 vCPUs (AMD EPYC), summing to 30 s.", "r²SCAN+rVV10 single point, 2 runs (14 atoms): 11 s (128 k-points, light settings) and 30 s (275 k-points) on 4 vCPUs.", "r²SCAN+rVV10 relaxation (14 atoms, 144 k-points, 5 steps): 24 s on 16 vCPUs (Intel Xeon).", "r²SCAN+rVV10 single point with band energies (14 atoms, 144 k-points, bands at 104 k-points): 28 s on 16 vCPUs (AMD EPYC).", "r²SCAN+rVV10 single point with density of states (14 atoms, 63 k-points, 504-point k-mesh for the density of states): 19 s on 16 vCPUs (AMD EPYC).", "r²SCAN+rVV10+SOC single point with density of states (14 atoms, 63 k-points, 504-point k-mesh for the density of states): 47 s on 16 vCPUs (AMD EPYC).", "Together these used 44 vCPU-minutes."]}}